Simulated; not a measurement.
{"formula": "MgAuGa", "space_group": "P-62m", "property": "electron–phonon coupling and superconductivity", "method": {"name": "An attempt at harmonic phonons and their coupling to the electrons by linear response in PBEsol, with spin–orbit coupling", "program": "dft", "known_error": "In our tests on 11 heavy superconductors it gave 0.4 to 3.4 times the measured transition temperatures, and typically 0.8 times."}, "notes": ["The second relaxation has no spin–orbit coupling.", "It's in PBEsol since the DFT code's linear response in r²SCAN doesn't take spin–orbit coupling."], "values": {"electron_phonon_coupling_lambda": null, "superconducting_temperature_K": null}, "structure": {"cell": {"a": 7.362, "c": 3.391}, "sites": [["Mg", "3f", 0.3824, 0, 0], ["Au", "1a", 0, 0, 0], ["Au", "2d", "1/3", "2/3", 0.5], ["Ga", "3g", 0.7177, 0, 0.5]], "relaxed_in": "r²SCAN", "starting_structure": "a measured one from the Crystallography Open Database"}, "ground_state": {"method": "r²SCAN", "program": "dft", "energy_above_hull_meV_per_atom": 0, "magnetic_order": "none"}, "notes_on_the_results": {"notes": ["No value is given. In PBEsol it has an imaginary harmonic phonon, of 2.6i meV at q = (0, 0, 0.5) in the reciprocal axes of the cell that is given. The crystal may distort, or be held by its atoms' own motion, or the functional may be wrong. A mode this small can also come from too few k-points. In that phonon, Au has 53% of the atoms' mean square displacement and Mg 47%. That displacement is 53% along c and 47% in the plane of a and b. Of the mean square motion between Au and its nearest neighbours (Ga and Mg), nearly all is across the bonds. The run stops at the first phonon past about 2.5i meV, so any that it hadn't reached may be more strongly imaginary. For the linear response, the crystal was first relaxed again in PBEsol, where its volume is 1.2% smaller."]}, "run_times": {"this_property": ["PBEsol single point, 2 runs (9 atoms): 7 s (63 k-points) and 16 s (735 k-points) on 4 vCPUs (AMD EPYC).", "PBEsol relaxation (9 atoms, 275 k-points, 5 steps): 13 s on 4 vCPUs (AMD EPYC).", "PBEsol+SOC DFPT electron–phonon coupling with its ground state, Boltzmann resistivity and Eliashberg equations, stopped early after an imaginary phonon (9 atoms, 128 k-points, 16-point q-mesh): 15 min on 60 vCPUs (AMD EPYC).", "Together these used 15 vCPU-hours."]}}